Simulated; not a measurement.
{"material": "amorphous SiO₂", "defect": "N in place of O", "method": "These results are calculated by density functional theory, in the hybrid HSE06 unless a key names another functional. The film is modelled by 6 periodic cells, with no surface, which were chosen from 12 for a low energy, a wide gap and few dangling bonds. First the learned potential PET-MAD-S 1.6 quenched them from the melt at about 80 K/ps, with springs to keep hot anions from pairing. r²SCAN then aged each by keeping whichever of over 100 local disturbances lowered it, and r²SCAN+rVV10 relaxed it to zero stress. Plain r²SCAN then relaxed its atoms once more. Each site is a random O atom of a cell. The film only relaxes about the defect, and isn't melted or annealed with it, so an impurity that was there during growth may be bonded otherwise. Our plane-wave PAW DFT code relaxed each charge at fixed volume and spin, first in r²SCAN (500 eV) from distorted starts and from the neighbouring charges' structures, and then in HSE06 (450 eV) from the best of those, at the k-point (¼, ¼, ¼), with Γ too for the band edges. Spin–orbit coupling and zero-point motion are left out. Charged cells have Kumagai and Oba's correction, and vertical levels that of Gake et al., both in our own code, with the film's dielectric constants from perturbation theory in r²SCAN, at Γ in one to three of its cells.", "known_error": "In our tests, mostly on vacancies, H and main-group guests in oxides and nitrides, a site's thermodynamic level in HSE06 moved by 0.05 eV in VASP at the same structures (root mean square), by 0.2 in a cell four times as large, and by 0.2 with 60% more starts, which moved a mean of six sites by 0.1. Most hardly moved, and a few by 1 eV or more. Those starts moved HSE06's vertical levels by 0.4 eV, and formation energies in both HSE06 and r²SCAN by 0.2, apart from two sites in Si₃N₄. Where we compared them, HSE06's gaps of such cells lay from about 1.5 eV under measured ones (SiO₂ and AlN) to about 1 over (Nb₂O₅), so whether a level near an edge is in a real film's gap isn't settled.", "check_against_measurements": "In HSE06, eleven vertical levels in amorphous oxides were 0.9 eV from measured absorption, photoemission and detrapping energies (root mean square), which misses our bar of 0.6, though an absorption also has the attraction that these leave out. The error in a change was 1.2 eV, against 2.1 for predicting none. HSE06's thermodynamic levels in two silicate glasses failed against redox potentials in melts: under 80% of pairs were in order, and changes were worse than predicting none. A melt compensates each charge and these cells don't, and the errors follow the defect's charge, by about 1 eV for each unit.", "warnings": ["Some of these results are doubtful; see the notes after them."], "definitions": "A level is the Fermi level at which two relaxed charges are equal in energy, whatever barrier lies between them. A vertical level keeps the atoms of its first charge, and has no attraction between electron and hole. Each method's edges are its own highest filled and lowest empty levels of the same cell with nothing added. They can be tail states, and they and the film's own traps can lie on the miscoordinated atoms that a fast quench leaves. U is the level at which a charge gains an electron less that at which it loses one. It is given only at sites where every carrier is on or beside the defect, so its mean needn't be the difference of the mean levels. A carrier counts as spread if under about half of it lies in a sphere of 15 atoms' volume. So small a cell can't hold a shallow, hydrogen-like state. A state with no unpaired electron is spin-restricted. Each method has its own state of each charge, which is the lowest that it found, except that one with a spread carrier has to be 0.7 eV lower to count, and one with a carrier trapped elsewhere 0.5 eV. Charges that weren't tried can be lower, as the film itself can trap further carriers. A bond is any contact within 0.45 Å of the covalent radii's sum that no third atom bridges at over 80°. Formation energies have the Fermi level at the method's own valence edge, and exchange atoms with N₂ molecules and O₂ molecules. They leave out what the glass itself gained, where undoing the defect shows a gain. An atom's spin or share is that in its Voronoi cell.", "charges_tried": ["+1", "0", "−1"], "site": "3 of 6", "place_angstrom": [1.81, 7.33, 3.75], "bonds_of_the_O_that_was_there_in_r2scan": "Si at 1.61, Si at 1.62 Å", "the_host_cells_atoms_by_number_of_bonds_in_r2scan": {"O": {"2": 72}, "Si": {"4": 36}}, "structure_before_relaxing_made_from_the_r2scan_host": {"lattice_angstrom": [[11.573, 0.278, -0.173], [0.278, 11.647, -0.398], [-0.173, -0.398, 12.012]], "positions_angstrom": {"O1": [11.55, 1.8, 0.83], "O2": [6.22, 11.76, 7.34], "O3": [9.06, 4.94, 7.55], "O4": [9.46, 1.67, 4.5], "O5": [2.82, 9.29, 10.07], "O6": [7.83, 0.16, 9.58], "O7": [5.97, 9.45, 3.18], "O8": [5.04, 8.09, 9.3], "O9": [9.36, 8.62, 0.98], "O10": [10.92, 0.62, 6.37], "O11": [7.13, 5.08, 9.16], "O12": [0.29, 8.32, 0.13], "O13": [6.18, 2.17, 6.28], "O14": [11.46, 4.52, 8.47], "O15": [6.84, 6.25, 6.73], "O16": [9.42, 6.23, 2.07], "O17": [9.95, 2.42, 8.13], "O18": [7.97, 3.73, 5.26], "O19": [4.25, 6.67, 6.3], "O20": [4.4, 7.66, 2.12], "O21": [3.64, 11.32, 11.55], "O22": [7.16, 9.54, 8.37], "O23": [1.06, 10.72, 11.32], "O24": [9.03, 8.34, 3.58], "O25": [0.81, 1.28, 8.5], "O26": [10.84, 4.31, 1.14], "O27": [2.21, 3.88, 9.85], "O28": [11.27, 8.5, 5.04], "O29": [9.69, 3.98, 3.41], "O30": [7.28, 8.12, 10.61], "O31": [9.84, 0.25, 11.17], "O32": [7.1, 7.46, 2.0], "O33": [9.38, 9.54, 9.69], "O34": [6.67, 11.41, 4.75], "O35": [1.03, 6.26, 1.43], "O36": [5.77, 2.05, 1.22], "O37": [2.91, 9.65, 0.79], "O38": [0.55, 5.64, 10.83], "O39": [10.62, 11.47, 8.32], "O40": [3.7, 2.53, 2.79], "O41": [3.81, 9.52, 7.5], "O42": [4.88, 0.26, 3.14], "O43": [10.87, 10.9, 0.81], "O44": [11.3, 9.16, 2.58], "O45": [2.97, 0.24, 9.46], "O46": [2.83, 4.79, 7.46], "O47": [3.2, 2.32, 7.94], "O48": [2.83, 7.27, -0.07], "O49": [8.33, 0.5, 6.56], "O50": [5.54, 6.06, 10.92], "O51": [5.14, 8.74, -0.09], "O52": [2.07, 9.24, 5.57], "O53": [10.55, 3.68, 5.95], "O54": [6.18, 2.53, 3.71], "O55": [4.28, 10.4, 4.9], "O56": [2.76, 7.27, 8.41], "O57": [4.34, 1.89, 10.96], "O58": [8.51, 7.28, 8.47], "O59": [1.57, 6.69, 6.22], "O60": [5.64, 11.17, 9.85], "O61": [9.91, 10.68, 4.3], "O62": [0.06, 3.0, 11.02], "O63": [4.72, 4.18, 9.17], "O64": [2.75, 4.99, 2.92], "O65": [5.87, 7.0, 4.3], "O66": [11.7, 5.56, 3.37], "O67": [1.82, 3.33, 1.11], "O68": [5.49, 4.56, 5.28], "O69": [2.43, 0.01, 6.89], "O70": [6.23, 3.59, 11.29], "O71": [4.28, 4.17, 0.85], "Si72": [10.28, 3.91, 7.55], "Si73": [9.55, 11.15, 9.48], "Si74": [2.54, 10.13, 11.44], "Si75": [1.23, 6.99, 0.02], "Si76": [10.85, 9.31, 1.02], "Si77": [2.36, 0.97, 8.18], "Si78": [3.82, 8.29, 0.74], "Si79": [5.73, 7.65, 10.69], "Si80": [1.28, 7.89, 5.18], "Si81": [9.57, 0.42, 5.51], "Si82": [10.37, 9.19, 3.91], "Si83": [8.11, 8.6, 9.3], "Si84": [7.85, 5.89, 7.96], "Si85": [3.59, 8.6, 8.82], "Si86": [5.63, 6.13, 5.65], "Si87": [6.75, 11.07, 8.69], "Si88": [8.7, 7.67, 2.13], "Si89": [5.91, 4.7, 10.13], "Si90": [0.65, 4.19, 10.08], "Si91": [2.87, 6.34, 7.09], "Si92": [5.47, 10.8, 3.89], "Si93": [10.89, 1.11, 7.92], "Si94": [5.82, 7.87, 2.92], "Si95": [3.24, 10.19, 6.12], "Si96": [6.72, 0.65, 6.44], "Si97": [4.03, 0.35, 10.66], "Si98": [0.32, 3.05, 0.6], "Si99": [9.45, 3.27, 4.8], "Si100": [10.43, 5.05, 2.49], "Si101": [5.29, 3.13, 0.09], "Si102": [1.47, 5.98, 2.95], "Si103": [3.26, 3.78, 8.63], "Si104": [3.12, 3.77, 1.92], "Si105": [5.14, 1.8, 2.71], "Si106": [6.44, 3.27, 5.12], "Si107": [11.2, 0.36, 0.21], "N108": [1.81, 7.33, 3.75]}}, "gap_in_hse06_ev": 7.48, "gap_in_r2scan_ev": 6.37, "levels": [{"charges": "+1/0", "above_valence_edge_in_hse06_ev": 1.51, "below_conduction_edge_in_hse06_ev": 5.97, "above_valence_edge_in_r2scan_ev": 0.47}, {"charges": "0/−1", "above_valence_edge_in_hse06_ev": 3.88, "below_conduction_edge_in_hse06_ev": 3.6, "above_valence_edge_in_r2scan_ev": 3.04}], "vertical_levels": [{"from_charge": "+1", "to_charge": "0", "above_valence_edge_in_hse06_ev": 6.34, "below_conduction_edge_in_hse06_ev": 1.14}, {"from_charge": "0", "to_charge": "+1", "above_valence_edge_in_hse06_ev": -0.16, "below_conduction_edge_in_hse06_ev": 7.64, "notes_on_hse06": ["Here it lies within the valence band."]}, {"from_charge": "0", "to_charge": "−1", "above_valence_edge_in_hse06_ev": 5.3, "below_conduction_edge_in_hse06_ev": 2.18}, {"from_charge": "−1", "to_charge": "0", "above_valence_edge_in_hse06_ev": 2.51, "below_conduction_edge_in_hse06_ev": 4.97}], "u_by_charge_in_hse06_ev": {"0": 2.37}, "states_in_hse06": [{"charge": "+1", "unpaired_electrons": 0, "carriers": "on or beside the defect", "lowest_of_the_charges_tried_at_fermi_levels": "below 1.51 eV", "formation_energy_in_hse06_ev": 3.77, "formation_energy_in_r2scan_ev": 4.72, "correction_included_in_hse06_ev": 0.45, "bonds_of_the_added_N": "O at 1.50, Si at 1.76, Si at 1.79 Å", "new_bonds_between_anions": ["O44–N108 at 1.50 Å"], "other_minima": [{"uncorrected_energy_over_this_in_hse06_ev": 0.39, "unpaired_electrons": 2}], "unpaired_electrons_tried_in_either_method": [0, 2], "starts": {"HSE06": 2, "r²SCAN": 12}, "largest_force_ev_per_angstrom": 0.021, "relaxed_positions_of_atoms_that_moved_over_0.15_angstrom": {"O2": [6.3, 11.87, 7.47], "O4": [9.68, 1.57, 4.57], "O6": [7.86, 0.16, 9.79], "O9": [9.56, 8.66, 1.23], "O10": [10.85, 0.35, 6.6], "O15": [7.04, 6.25, 6.65], "O16": [9.3, 6.13, 2.04], "O18": [8.1, 3.58, 5.37], "O19": [4.47, 6.68, 6.32], "O24": [9.07, 8.16, 3.72], "O26": [10.73, 4.18, 1.11], "O28": [11.23, 8.43, 5.33], "O31": [9.71, -0.09, 11.61], "O32": [7.15, 7.62, 1.98], "O34": [6.5, 11.42, 4.85], "O35": [0.81, 6.12, 1.29], "O36": [5.67, 2.19, 1.26], "O39": [10.69, 11.59, 8.72], "O40": [3.79, 2.84, 3.0], "O42": [4.8, 0.41, 3.17], "O43": [11.26, 10.81, 1.22], "O44": [11.52, 8.71, 2.82], "O50": [5.46, 6.06, 10.74], "O52": [1.95, 9.35, 5.6], "O55": [4.13, 10.4, 4.77], "O56": [2.69, 7.39, 8.13], "O59": [1.92, 6.67, 5.73], "O62": [0.26, 3.03, 11.11], "O63": [4.79, 4.13, 9.0], "O64": [2.66, 5.28, 2.93], "O65": [5.98, 7.11, 4.27], "O66": [11.57, 5.54, 3.31], "O67": [1.75, 3.36, 1.4], "O68": [5.68, 4.61, 5.18], "O71": [4.16, 4.28, 0.86], "Si73": [9.55, 11.1, 9.74], "Si76": [11.07, 9.22, 1.16], "Si82": [10.32, 9.03, 4.17], "Si86": [5.82, 6.17, 5.6], "Si91": [3.01, 6.38, 6.91], "Si93": [10.88, 1.06, 8.06], "Si99": [9.56, 3.17, 4.84], "Si100": [10.31, 4.94, 2.45], "Si101": [5.17, 3.23, 0.11], "Si102": [1.23, 6.05, 2.83], "Si104": [3.1, 3.95, 2.05], "Si105": [5.14, 1.95, 2.78], "Si107": [11.27, 0.25, 0.41], "N108": [1.21, 7.74, 3.42]}}, {"charge": "0", "unpaired_electrons": 1, "carriers": "on or beside the defect", "lowest_of_the_charges_tried_at_fermi_levels": "above 1.51 eV and below 3.88 eV", "formation_energy_in_hse06_ev": 5.28, "formation_energy_in_r2scan_ev": 5.19, "bonds_of_the_added_N": "Si at 1.71, Si at 1.72 Å", "atoms_with_most_spin": [{"atom": "N108", "spin": 0.86}], "unpaired_electrons_tried_in_either_method": [1], "starts": {"HSE06": 1, "r²SCAN": 13}, "largest_force_ev_per_angstrom": 0.026, "relaxed_positions_of_atoms_that_moved_over_0.15_angstrom": {"N108": [1.82, 7.45, 3.64]}}, {"charge": "−1", "unpaired_electrons": 0, "lowest_of_the_charges_tried_at_fermi_levels": "above 3.88 eV", "formation_energy_in_hse06_ev": 9.16, "formation_energy_in_r2scan_ev": 8.23, "correction_included_in_hse06_ev": 0.43, "bonds_of_the_added_N": "Si at 1.61, Si at 1.62 Å", "unpaired_electrons_tried_in_either_method": [0], "starts": {"HSE06": 1, "r²SCAN": 8}, "largest_force_ev_per_angstrom": 0.025, "relaxed_positions_of_atoms_that_moved_over_0.15_angstrom": {"O29": [9.59, 4.11, 3.46], "O35": [1.02, 6.06, 1.38], "O44": [11.25, 9.33, 2.6], "N108": [1.87, 7.43, 3.64]}}], "notes_on_the_results": {"warnings": ["HSE06 often shares a hole between two O in silica, as at five of our six sites of Al there, where spin resonance finds it on one."]}}